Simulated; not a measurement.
{"formula": "Ca3Ti2O7", "space_group": "Pbcn", "property": "electric field gradients and quadrupole couplings", "method": {"name": "r²SCAN", "program": "dft", "known_error": "In our tests on 74 crystals, 83 quadrupole couplings of various elements lay typically 10% from the measured ones, and within 25% four times in five, though small ones can be far off."}, "notes": ["The gradients are for atoms at rest. Vzz is the tensor's principal value of largest size. A coupling is the size of eQVzz/h, for the isotope's tabulated quadrupole moment Q (Stone, IAEA, INDC(NDS)-0833, 2021). A site's number counts its element's sites in the structure's order.", "The remaining notes are on the crystal's structure and ground state.", "The gap in r²SCAN is typically 20 to 30% too narrow, by our tests."], "caution": "Some of these results are doubtful; see the notes after them.", "structure": {"cell": {"a": 19.368, "b": 5.44, "c": 5.439}, "sites": [["Ca", "4c", 0, 0.245, 0.25], ["Ca", "8d", 0.1874, 0.2598, 0.2068], ["Ti", "8d", 0.0998, 0.2521, 0.7318], ["O", "4c", 0, 0.8155, 0.25], ["O", "8d", 0.0857, 0.4633, 0.0376], ["O", "8d", 0.1111, 0.04, 0.4594], ["O", "8d", 0.1978, 0.3119, 0.7671]], "relaxed_in": "r²SCAN", "starting_structure": "a calculated one from the Open Quantum Materials Database"}, "values": {"sites": {"Ca1": {"Vzz_1e21_V_per_m2": 2.86, "asymmetry": 0.15, "isotope": "43Ca", "quadrupole_coupling_size_MHz": 2.82, "highest_NQR_line_MHz": 0.603}, "Ca2": {"Vzz_1e21_V_per_m2": 2.79, "asymmetry": 0.98, "isotope": "43Ca", "quadrupole_coupling_size_MHz": 2.75, "highest_NQR_line_MHz": 0.528}, "Ti": {"Vzz_1e21_V_per_m2": -1.57, "asymmetry": 0.66, "Vzz_axis": "towards a neighbouring O", "isotope": "49Ti", "quadrupole_coupling_size_MHz": 9.38, "highest_NQR_line_MHz": 1.92}, "O1": {"Vzz_1e21_V_per_m2": -1.52, "asymmetry": 0.91, "isotope": "17O", "quadrupole_coupling_size_MHz": 0.939, "highest_NQR_line_MHz": 0.252}, "O2": {"Vzz_1e21_V_per_m2": 1.52, "asymmetry": 0.82, "isotope": "17O", "quadrupole_coupling_size_MHz": 0.939, "highest_NQR_line_MHz": 0.256}, "O3": {"Vzz_1e21_V_per_m2": -1.56, "asymmetry": 0.73, "isotope": "17O", "quadrupole_coupling_size_MHz": 0.967, "highest_NQR_line_MHz": 0.267}, "O4": {"Vzz_1e21_V_per_m2": -0.48, "asymmetry": 0.99, "isotope": "17O", "quadrupole_coupling_size_MHz": 0.298, "highest_NQR_line_MHz": 0.079}}}, "ground_state": {"method": "r²SCAN", "program": "dft", "energy_above_hull_meV_per_atom": 13, "magnetic_order": "none"}, "notes_on_the_results": {"notes": ["Where the asymmetry is near 1, Vzz's sign and axis say little."]}, "run_times": {"this_property": ["r²SCAN single point with electric field gradients (48 atoms, 64 k-points): 21 s on 16 vCPUs (AMD EPYC)."]}}